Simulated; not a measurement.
{"formula": "AuSbOSe", "space_group": "P2_1", "property": "Mössbauer parameters", "of": {"nucleus": "197Au"}, "method": {"name": "r²SCAN", "program": "dft", "known_error": "Those of linear gold(I) were 11 to 38% too small, and those of square-planar gold(III) up to 1.9 mm/s off, most of all where the measured one is near zero."}, "notes": ["Spin–orbit coupling is left out, which can move the gradients at and beside Au and Sb. In our tests it moved some heavy elements' by next to nothing, and Bi's in Bi₂Se₃ by over half.", "The remaining notes are on the crystal's structure and ground state.", "In our tests on compounds of Rh, Ir, Pd, Pt or Au with oxygen or a halogen, the gap in r²SCAN was typically 30 to 50% narrower than HSE06's, which may itself be too wide."], "caution": "The crystal's structure or ground state is in some doubt; see the notes after the results.", "structure": {"cell": {"a": 6.446, "b": 5.356, "c": 12.142, "beta": 101.49}, "sites": [["Au", "2a", 0.1496, 0, 0.4933], ["Au", "2a", 0.3845, 0.795, 0.3032], ["Sb", "2a", 0.1013, 1.1035, 0.8211], ["Sb", "2a", 0.4625, 1.0793, 0.0779], ["O", "2a", 0.3275, 0.8419, 0.9528], ["O", "2a", 0.3009, 0.3205, 0.932], ["Se", "2a", -0.0539, 0.5328, 0.7095], ["Se", "2a", 0.3511, 0.9709, 0.6841]], "relaxed_in": "r²SCAN", "starting_structure": "a calculated one from the Open Quantum Materials Database"}, "values": {"sites": {"Au1": {"isomer_shift_mm_per_s": null, "quadrupole_splitting_mm_per_s": -4.33, "Vzz_1e21_V_per_m2": -40.8, "asymmetry": 0.06, "Vzz_axis": "towards a neighbouring Se"}, "Au2": {"isomer_shift_mm_per_s": null, "quadrupole_splitting_mm_per_s": -4.81, "Vzz_1e21_V_per_m2": -45.4, "asymmetry": 0.06, "Vzz_axis": "towards a neighbouring Se"}}}, "ground_state": {"method": "r²SCAN", "program": "dft", "energy_above_hull_meV_per_atom": 104, "magnetic_order": "none"}, "notes_on_the_results": {"notes": ["The parameters are for atoms at rest. Velocities are for the γ ray of 77.3 keV. The splitting has the sign of eQVzz, for the ground level's tabulated quadrupole moment Q of +547 mb (Stone, IAEA, INDC(NDS)-0833, 2021). A site's number counts its element's sites in the structure's order.", "At Au1 the isomer shift comes out as +1.49 mm/s.", "At Au2 the isomer shift comes out as +2.34 mm/s.", "By Löwdin's projections in the DFT code, Au1's d orbitals hold 9.73 electrons, and dxy + dx²−y² − (dxz + dyz)/2 − dz² is +0.21, with z along the axis of Vzz; Au2's d orbitals hold 9.71 electrons, and dxy + dx²−y² − (dxz + dyz)/2 − dz² is +0.20, with z along the axis of Vzz. These counts move charge from anions to cations, so they compare only between sites with like neighbours, and to about 0.03 electron. A positive imbalance makes Vzz more positive, but uneven p orbitals, which aren't counted, often outweigh it.", "The isomer shift is against a source in Pt, from the density at the nucleus by a straight line that is fitted to the measured shifts of 12 sites. It misses those by nearly a fifth of their range, so the shift isn't given as a value.", "The remaining notes are on the crystal's structure and ground state.", "The crystal's relaxation moved far from the starting structure."]}, "run_times": {"this_property": ["r²SCAN single point with electric field gradients (16 atoms, 105 k-points): 98 s on 4 vCPUs (Intel Xeon).", "r²SCAN single point (16 atoms, 105 k-points): 27 s on 16 vCPUs (AMD EPYC).", "Together these used 14 vCPU-minutes."]}}